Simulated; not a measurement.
{"material": "amorphous SiO₂/largely crystalline HfO₂ with an oxide layer of 50% Be and 50% Ga", "family": "dipole layers between amorphous silica and largely crystalline hafnia", "design": {"dopant": "Be", "codopant": "Ga", "share": 50}, "added_cations_1e14_per_cm2": {"Be": 3.63, "Ga": 3.63}, "method": "Learned potentials made this structure. NEP89 quenched the two films, and PET-MAD relaxed them, and then, with every mass set to 25 u, melted the middle of the stack at 5000 K, held it at 3200 K for 4.5 ps, cooled it to 1400 K in 9 ps and then to 100 K, and relaxed it. r²SCAN at 500 eV (PAW, Γ point, dipole correction) then relaxed it for up to 12 steps, towards 0.12 eV/Å. Atoms tagged 0 stayed where the potentials put them, and those tagged 2 moved as one body. The undoped stacks' and crystalline oxides' values were calculated beforehand in the DFT code, with the same PAW files. A threshold shift is the vacuum step of a blank, which is the same stack with a layer of HfO₂, less this stack's.", "check_against_measurements": "This method missed its check: for six elements, differences between mean shifts were 0.32 V off, where 0.25 was allowed and predicting no change gives 0.44. That supports a large change's direction, and not its size. The other quantities are unchecked. No measured shift was compared for Be. No measured shift was compared for Ga.", "limits": "There is no silicon channel, gate metal or fixed charge, and the layer was put at the interface by hand. The potentials have no explicit long-range electrostatics. PET-MAD's energies favour large dipoles more than r²SCAN's do, so it probably exaggerates differences between layers. The slab's free faces can set its gap. The melt's height is fixed by an assumed volume for each oxide, which the added thickness mostly repeats.", "note": "This is one small glass. Its step scatters from glass to glass by 0.6 to 1.2 V, depending on the layer, so only the mean of many is a prediction. A state's shares are as the DFT code divides it among the atoms, and another division would give other shares.", "zero_of_the_shifts": "The blank only adds HfO₂ to HfO₂, which should shift nothing, yet its vacuum step lies 0.26 ± 0.05 V from that of the stack with no layer, for an unknown cause. So the zero of these shifts is unsure by about that much, and those from the blank were mostly more negative than the measured ones.", "threshold_shift_of_all_cells_V": {"mean": 0.03, "standard_error": 0.076, "cells": 126, "mean_from_the_stack_with_no_layer": 0.293}, "r2SCAN": {"vacuum_step_hafnia_less_silica_eV": -1.208, "slab_gap_eV": 3.757, "highest_filled_state_shares": {"O": 0.94, "Si": 0.02, "Hf": 0.01, "Ga": 0.0, "Be": 0.02}, "lowest_empty_state_shares": {"O": 0.52, "Si": 0.0, "Hf": 0.26, "Ga": 0.22, "Be": 0.0}, "threshold_shift_V": 0.324, "largest_force_left_eV_per_angstrom": 0.106, "dopants": {"Be": {"effective_coordination_number": 3.49, "oxygen_bond_angstrom": 1.631, "share_of_its_oxygens_on_Si": 0.33, "share_of_its_oxygens_on_Hf": 0.67}, "Ga": {"effective_coordination_number": 3.93, "oxygen_bond_angstrom": 1.866, "share_of_its_oxygens_on_Si": 0.07, "share_of_its_oxygens_on_Hf": 0.93}}, "Si_O_Si_bridges": 44, "oxygens_on_one_Si": 8, "O_O_bonds": 0}, "structure_from_the_learned_potentials": {"cell_angstrom": [10.5, 10.5, 28.0], "elements": "O Si O O O O Si O O O Si O O Si O O Si Si Si O O Si O O O Si Si O Si O O O Si O O Si Si O O Si O Si O Si O O O O Si Si O O Si O O Si O O Si O O O O O O O Si O O O Si O O O Hf O O O O O Hf O O Hf O O Hf O O O Hf O O O Hf O O O Hf O Hf O O O O O O O O O O O Hf O O Hf Hf Hf O O Hf O O Hf Hf Hf Hf Hf Hf Hf O O O Hf Hf Hf O O O O O O Hf O O O Ga Be O O O O Be Be Be O Ga O O Ga O Ga", "tags": "010010001011001101110100101100110100100110001000000100100001011101101111112212221112112212212112212111222112122222112122222121222111111121111212111111111111111111", "positions_angstrom": [[7.891, 5.193, 6.301], [9.337, 1.809, 10.318], [6.822, 0.282, 8.031], [1.609, 0.13, 7.981], [1.834, 1.451, 10.277], [0.536, 1.276, 5.86], [8.693, 3.921, 6.965], [8.406, 7.182, 8.002], [3.787, 8.771, 12.124], [0.491, 7.145, 7.895], [8.911, 4.676, 10.066], [7.798, 1.756, 9.845], [2.058, 3.404, 5.351], [9.74, 7.282, 8.941], [9.739, 6.1, 10.085], [7.113, 8.845, 9.821], [4.563, 2.6, 8.24], [2.362, 8.065, 11.466], [10.423, 1.254, 14.475], [7.392, 4.97, 10.5], [5.439, 8.671, 7.734], [10.024, 9.4, 11.071], [3.94, 5.146, 5.212], [1.858, 6.798, 5.622], [2.987, 5.193, 9.704], [4.308, 0.776, 5.911], [6.078, 5.839, 10.805], [1.06, 9.056, 11.526], [6.03, 9.64, 8.885], [7.02, 7.79, 5.828], [6.342, 9.626, 12.164], [4.201, 0.724, 12.352], [7.302, 1.797, 8.297], [9.897, 8.755, 9.59], [4.41, 7.724, 5.466], [0.564, 7.515, 6.298], [7.267, 8.507, 11.402], [9.622, 7.086, 5.67], [4.414, 2.258, 5.162], [3.69, 4.147, 10.69], [9.687, 0.492, 11.211], [1.221, 1.483, 8.784], [6.127, 2.892, 8.337], [3.434, 6.524, 5.948], [4.989, 4.817, 11.439], [3.928, 3.719, 7.285], [5.436, 10.142, 5.554], [4.317, 1.161, 7.503], [8.194, 6.815, 6.422], [3.628, 3.622, 5.696], [8.135, 2.38, 7.013], [2.332, 7.028, 12.689], [0.884, 2.815, 6.28], [3.536, 6.479, 7.558], [10.112, 1.558, 8.932], [1.424, 10.497, 6.36], [8.848, 4.271, 8.526], [2.868, 0.084, 5.623], [5.616, 8.594, 6.117], [8.783, 1.121, 14.168], [0.703, 9.109, 6.041], [6.605, 7.066, 11.743], [2.64, 3.744, 11.813], [4.902, 10.105, 9.992], [10.112, 3.799, 6.192], [4.071, 2.829, 9.779], [3.655, 6.541, 9.148], [1.507, 2.741, 7.796], [5.242, 6.54, 9.575], [8.802, 8.675, 11.9], [4.84, 9.961, 11.618], [2.807, 7.711, 9.944], [7.597, 3.746, 16.644], [6.619, 3.071, 13.987], [10.1, 0.624, 21.308], [8.352, 10.008, 21.021], [10.036, 0.714, 19.176], [6.6, 9.686, 22.833], [8.351, 7.285, 20.829], [8.348, 2.035, 20.822], [8.336, 3.405, 14.883], [1.898, 4.682, 16.14], [0.415, 0.036, 15.347], [4.849, 8.539, 22.41], [9.855, 6.25, 16.886], [9.732, 8.589, 18.623], [1.348, 8.541, 22.414], [1.348, 4.762, 21.024], [5.596, 9.88, 14.748], [4.849, 10.009, 21.019], [8.349, 3.286, 22.408], [6.565, 0.639, 19.12], [8.35, 4.76, 21.022], [10.069, 5.884, 19.295], [8.477, 6.934, 18.515], [3.1, 1.994, 22.778], [3.104, 7.245, 22.786], [7.91, 0.039, 16.745], [6.599, 5.874, 21.313], [3.293, 1.513, 19.01], [8.35, 10.16, 18.598], [3.814, 7.639, 15.002], [4.847, 4.761, 21.022], [6.596, 7.246, 22.781], [6.598, 1.994, 22.776], [1.945, 7.017, 17.563], [0.857, 1.454, 13.154], [4.845, 7.286, 20.826], [7.079, 8.522, 18.8], [4.847, 2.035, 20.822], [10.096, 1.992, 22.781], [1.349, 10.01, 21.021], [3.099, 0.624, 21.307], [1.346, 7.288, 20.832], [4.69, 6.579, 17.655], [0.83, 5.222, 17.874], [8.351, 8.538, 22.412], [3.338, 6.121, 16.243], [3.098, 9.687, 22.834], [1.346, 2.037, 20.824], [4.848, 3.286, 22.408], [10.101, 9.685, 22.837], [10.096, 7.243, 22.79], [1.4, 8.499, 18.784], [10.099, 5.876, 21.316], [1.266, 1.537, 18.424], [1.347, 3.288, 22.41], [6.601, 0.623, 21.306], [3.098, 5.876, 21.314], [7.627, 10.033, 14.9], [3.112, 10.136, 15.327], [1.963, 1.796, 16.539], [2.862, 4.807, 19.068], [6.228, 4.923, 17.423], [5.04, 8.163, 18.771], [5.057, 1.088, 17.861], [6.598, 4.434, 22.836], [6.794, 5.788, 19.19], [5.338, 3.207, 18.266], [0.452, 3.285, 17.825], [8.395, 8.298, 14.834], [10.098, 4.433, 22.838], [2.457, 1.862, 12.172], [3.097, 4.434, 22.838], [10.391, 2.755, 15.199], [5.156, 1.738, 16.01], [3.959, 3.402, 19.406], [4.356, 9.198, 15.693], [3.605, 2.427, 14.0], [1.557, 10.12, 17.693], [3.243, 8.749, 19.381], [4.835, 4.792, 15.804], [1.798, 0.192, 16.08], [3.381, 7.745, 13.537], [1.172, 3.117, 16.17], [8.708, 5.209, 14.336], [8.684, 6.609, 15.453], [7.358, 6.529, 16.803], [9.54, 3.365, 10.869], [4.286, 0.776, 14.542], [4.826, 9.581, 17.3], [5.041, 3.269, 14.804]]}, "structure_after_r2SCAN": {"cell_angstrom": [10.5, 10.5, 28.0], "elements": "O Si O O O O Si O O O Si O O Si O O Si Si Si O O Si O O O Si Si O Si O O O Si O O Si Si O O Si O Si O Si O O O O Si Si O O Si O O Si O O Si O O O O O O O Si O O O Si O O O Hf O O O O O Hf O O Hf O O Hf O O O Hf O O O Hf O O O Hf O Hf O O O O O O O O O O O Hf O O Hf Hf Hf O O Hf O O Hf Hf Hf Hf Hf Hf Hf O O O Hf Hf Hf O O O O O O Hf O O O Ga Be O O O O Be Be Be O Ga O O Ga O Ga", "tags": "010010001011001101110100101100110100100110001000000100100001011101101111112212221112112212212112212111222112122222112122222121222111111121111212111111111111111111", "positions_angstrom": [[7.891, 5.193, 6.301], [9.321, 1.821, 10.309], [6.822, 0.282, 8.031], [1.609, 0.13, 7.981], [1.807, 1.442, 10.271], [0.536, 1.276, 5.86], [8.693, 3.921, 6.965], [8.406, 7.182, 8.002], [3.722, 8.757, 12.083], [0.491, 7.145, 7.895], [8.886, 4.691, 10.066], [7.785, 1.769, 9.841], [2.058, 3.404, 5.351], [9.74, 7.282, 8.941], [9.728, 6.107, 10.086], [7.091, 8.855, 9.845], [4.563, 2.6, 8.24], [2.306, 8.062, 11.397], [10.051, 1.347, 14.318], [7.362, 5.001, 10.485], [5.439, 8.671, 7.734], [9.976, 9.398, 11.057], [3.94, 5.146, 5.212], [1.858, 6.798, 5.622], [2.961, 5.192, 9.686], [4.308, 0.776, 5.911], [6.036, 5.847, 10.816], [1.017, 9.066, 11.509], [6.03, 9.64, 8.885], [7.02, 7.79, 5.828], [6.271, 9.659, 12.186], [4.029, 0.732, 12.306], [7.302, 1.797, 8.297], [9.871, 8.756, 9.578], [4.41, 7.724, 5.466], [0.564, 7.515, 6.298], [7.212, 8.522, 11.429], [9.622, 7.086, 5.67], [4.414, 2.258, 5.162], [3.648, 4.134, 10.674], [9.635, 0.479, 11.174], [1.221, 1.483, 8.784], [6.127, 2.892, 8.337], [3.434, 6.524, 5.948], [4.943, 4.813, 11.428], [3.928, 3.719, 7.285], [5.436, 10.142, 5.554], [4.317, 1.161, 7.503], [8.194, 6.815, 6.422], [3.628, 3.622, 5.696], [8.135, 2.38, 7.013], [2.268, 6.974, 12.571], [0.884, 2.815, 6.28], [3.536, 6.479, 7.558], [10.107, 1.58, 8.927], [1.424, 10.497, 6.36], [8.848, 4.271, 8.526], [2.868, 0.084, 5.623], [5.616, 8.594, 6.117], [8.418, 1.202, 13.984], [0.703, 9.109, 6.041], [6.542, 7.083, 11.759], [2.558, 3.75, 11.763], [4.889, 10.107, 9.986], [10.112, 3.799, 6.192], [4.052, 2.826, 9.766], [3.628, 6.54, 9.142], [1.507, 2.741, 7.796], [5.208, 6.554, 9.588], [8.758, 8.676, 11.892], [4.752, 9.986, 11.612], [2.758, 7.73, 9.878], [7.185, 3.801, 16.462], [6.24, 3.077, 13.814], [9.679, 0.657, 21.143], [7.932, 10.041, 20.856], [9.612, 0.76, 19.01], [6.18, 9.719, 22.668], [7.93, 7.317, 20.664], [7.927, 2.068, 20.656], [7.945, 3.454, 14.715], [1.494, 4.709, 15.996], [0.024, 0.098, 15.16], [4.428, 8.572, 22.245], [9.41, 6.292, 16.698], [9.3, 8.639, 18.461], [0.928, 8.573, 22.248], [0.928, 4.795, 20.858], [5.222, 9.862, 14.658], [4.428, 10.042, 20.853], [7.928, 3.319, 22.242], [6.154, 0.685, 18.965], [7.929, 4.792, 20.856], [9.653, 5.952, 19.126], [8.043, 6.993, 18.357], [2.68, 2.026, 22.612], [2.683, 7.278, 22.621], [7.533, 0.059, 16.557], [6.179, 5.906, 21.147], [2.864, 1.552, 18.855], [7.934, 10.214, 18.423], [3.513, 7.671, 14.953], [4.426, 4.794, 20.857], [6.175, 7.278, 22.616], [6.178, 2.027, 22.61], [1.517, 7.05, 17.406], [0.551, 1.613, 13.056], [4.425, 7.319, 20.661], [6.65, 8.576, 18.652], [4.426, 2.068, 20.656], [9.675, 2.025, 22.615], [0.928, 10.043, 20.856], [2.678, 0.657, 21.141], [0.925, 7.321, 20.666], [4.265, 6.6, 17.557], [0.362, 5.278, 17.68], [7.93, 8.571, 22.247], [2.933, 6.146, 16.133], [2.677, 9.719, 22.668], [0.925, 2.07, 20.658], [4.427, 3.319, 22.242], [9.68, 9.718, 22.672], [9.676, 7.276, 22.624], [0.967, 8.532, 18.628], [9.678, 5.909, 21.15], [0.843, 1.577, 18.263], [0.927, 3.321, 22.244], [6.18, 0.656, 21.14], [2.677, 5.909, 21.149], [7.245, 10.089, 14.697], [2.723, 10.159, 15.2], [1.566, 1.836, 16.388], [2.461, 4.859, 18.921], [5.823, 4.966, 17.273], [4.614, 8.205, 18.64], [4.647, 1.135, 17.743], [6.178, 4.467, 22.67], [6.397, 5.821, 19.032], [4.93, 3.249, 18.122], [0.042, 3.329, 17.676], [7.961, 8.343, 14.63], [9.678, 4.466, 22.672], [2.254, 1.901, 12.187], [2.676, 4.467, 22.672], [9.986, 2.828, 15.079], [4.847, 1.757, 15.893], [3.537, 3.444, 19.245], [3.959, 9.209, 15.602], [3.261, 2.428, 13.961], [1.121, 10.154, 17.536], [2.805, 8.784, 19.234], [4.429, 4.817, 15.678], [1.395, 0.229, 15.928], [3.257, 7.72, 13.457], [0.771, 3.165, 16.047], [8.264, 5.261, 14.149], [8.227, 6.66, 15.271], [6.916, 6.588, 16.632], [9.506, 3.377, 10.869], [3.963, 0.774, 14.476], [4.395, 9.631, 17.19], [4.711, 3.293, 14.706]]}, "run_times": ["melt and quench of 2 cells with the learned potential PET-MAD, 64 runs (162 atoms): 2,162 to 5,181 s each on 4 vCPUs (AMD EPYC, Intel Xeon).", "r²SCAN relaxation, 127 runs (162 atoms): 99 to 544 s each on 16 vCPUs (AMD EPYC, Intel Xeon).", "HSE06 single point, 4 runs (162 atoms): 390 to 727 s each on 16 vCPUs (AMD EPYC, Intel Xeon)."]}